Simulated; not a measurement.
{"material": "amorphous Ga₀.₇Zr₀.₃O₁.₆₅ on GaN", "family": "amorphous insulators on GaN and silicon carbide", "design": {"channel": "GaN", "host": "Ga", "guest": "Zr", "share": 0.3, "nitrogen": 0}, "what": "one periodic stack of amorphous Ga₀.₇Zr₀.₃O₁.₆₅ and GaN(0001), with two interfaces", "formula": "Ga152Zr14H18N120O85", "method": "Quenched from the melt with the learned potential PET-MAD, and partly relaxed in r²SCAN with the channel's inner planes held. The barriers use this stack's line-up, HSE06 edges for the channel, and dielectric-dependent PBE0 edges for the vibrating glass. The channel is two mirrored halves, whose backs are capped with hydrogen and face each other across a gap.", "check_against_measurements": {"summary": "Barriers for holes were compared with 18 photoemission values from three groups, mostly of simple oxides on GaN. A change of insulator within one group's values was 0.63 eV off, against 1.03 eV for predicting no change, but among the metal oxides alone it was hardly better than predicting no change. Barriers for electrons failed the same check (1.6 eV off, no better than no change), and oxynitrides, the interface's own dipole and the other properties are unchecked.", "properties": {"barrier for holes": {"bar": "missed, with an error in a change of 0.63 eV, where 0.5 was allowed and predicting no change gives 1.03", "least_change_taken_as_resolved": "0.65 eV"}}, "failed": {"barrier for electrons": "an error in a change of 1.63 eV, against a bar of 0.50 and 1.60 for predicting no change"}}, "known_limit": "Against 12 measured cases on GaN and SiC, ten of this method's conduction edges were within about 0.8 eV, as often high as low. MgO's was about 3 eV too low, and that of an oxide of Al and Ti 1.5 eV too high. So a change in the barrier for electrons between insulators was no better than predicting none.", "caveats": ["By our own rule, a cell is partly crystallised if its cations' strongest Bragg peak is over half a perfect crystal's. Glassy ones have 0.15 to 0.4 of it, and some lie between.", "The hybrid's gaps of these glasses can miss those of real films by about 2 eV either way. Silica's is 9.9 eV against a measured 8.9 (Afanas'ev and Stesmans, 2000), and MgO's barriers on GaN are 2.3 eV for holes and 0.1 for electrons, against a measured 1.2 and 2.8 (Supardan and colleagues, 2019)."], "against_photoemission": "This very pair wasn't compared. In the check's Ga₂O₃ on GaN, the insulator's conduction edge over the channel's valence edge is 0.38 eV below one group's measured value, and the barrier for holes is within 0.1 eV of one group's measured value. This design may miss by another amount.", "quench_ps": 13.8, "partly_crystallised": false, "strongest_bragg_peak_of_the_cations": 0.235, "barriers_ev": {"electrons": 0.98, "holes": 1.166}, "r2scan_gap_at_one_k_point_ev": 2.4, "largest_force_left_ev_angstrom": 0.047, "structure_from_learned_potential": {"lattice_angstrom": [[9.567, 5.524, 0.0], [-9.567, 5.524, 0.0], [0.0, 0.0, 48.197]], "sites_fractional": [["Ga", 0.0006, 0.5006, 0.5835], ["Ga", 0.1634, 0.8319, 0.5809], ["Ga", 0.0013, 0.0008, 0.5826], ["Ga", 0.1694, 0.332, 0.5822], ["Ga", 0.3342, 0.6657, 0.5796], ["Ga", 0.3345, 0.1644, 0.5821], ["Ga", 0.5003, 0.4957, 0.5815], ["Ga", 0.6631, 0.8302, 0.5827], ["Ga", 0.4968, 0.995, 0.5815], ["Ga", 0.6696, 0.3335, 0.5806], ["Ga", 0.8315, 0.6657, 0.5811], ["Ga", 0.8298, 0.1629, 0.5849], ["N", 0.1657, 0.666, 0.5687], ["N", 0.3319, 0.9984, 0.5684], ["N", 0.1685, 0.1654, 0.5691], ["N", 0.3336, 0.4968, 0.5681], ["N", 0.5011, 0.8327, 0.5677], ["N", 0.4997, 0.3286, 0.5683], ["N", 0.6642, 0.6656, 0.5684], ["N", 0.8323, 0.999, 0.5702], ["N", 0.6661, 0.1628, 0.5693], ["N", 0.8356, 0.5009, 0.5684], ["N", 0.9979, 0.8339, 0.5682], ["N", 0.9985, 0.3293, 0.5706], ["Ga", 0.1659, 0.6663, 0.5282], ["Ga", 0.3333, 0.0001, 0.5281], ["Ga", 0.1669, 0.1664, 0.5284], ["Ga", 0.3334, 0.499, 0.528], ["Ga", 0.5008, 0.8336, 0.5278], ["Ga", 0.4997, 0.3326, 0.5281], ["Ga", 0.6663, 0.6668, 0.5283], ["Ga", 0.8331, 0.0001, 0.5292], ["Ga", 0.667, 0.1658, 0.5286], ["Ga", 0.8341, 0.5006, 0.5282], ["Ga", 0.9996, 0.8337, 0.5281], ["Ga", 0.9994, 0.3324, 0.5293], ["N", 0.0, 0.5, 0.515], ["N", 0.1667, 0.8333, 0.515], ["N", 0.0, 0.0, 0.515], ["N", 0.1667, 0.3333, 0.515], ["N", 0.3333, 0.6667, 0.515], ["N", 0.3333, 0.1667, 0.515], ["N", 0.5, 0.5, 0.515], ["N", 0.6667, 0.8333, 0.515], ["N", 0.5, 0.0, 0.515], ["N", 0.6667, 0.3333, 0.515], ["N", 0.8333, 0.6667, 0.515], ["N", 0.8333, 0.1667, 0.515], ["Ga", 0.0, 0.5, 0.4744], ["Ga", 0.1667, 0.8333, 0.4744], ["Ga", 0.0, 0.0, 0.4744], ["Ga", 0.1667, 0.3333, 0.4744], ["Ga", 0.3333, 0.6667, 0.4744], ["Ga", 0.3333, 0.1667, 0.4744], ["Ga", 0.5, 0.5, 0.4744], ["Ga", 0.6667, 0.8333, 0.4744], ["Ga", 0.5, 0.0, 0.4744], ["Ga", 0.6667, 0.3333, 0.4744], ["Ga", 0.8333, 0.6667, 0.4744], ["Ga", 0.8333, 0.1667, 0.4744], ["N", 0.1667, 0.6667, 0.4611], ["N", 0.3333, 1.0, 0.4611], ["N", 0.1667, 0.1667, 0.4611], ["N", 0.3333, 0.5, 0.4611], ["N", 0.5, 0.8333, 0.4611], ["N", 0.5, 0.3333, 0.4611], ["N", 0.6667, 0.6667, 0.4611], ["N", 0.8333, 1.0, 0.4611], ["N", 0.6667, 0.1667, 0.4611], ["N", 0.8333, 0.5, 0.4611], ["N", 0.0, 0.8333, 0.4611], ["N", 1.0, 0.3333, 0.4611], ["Ga", 0.1667, 0.6667, 0.4205], ["Ga", 0.3333, 1.0, 0.4205], ["Ga", 0.1667, 0.1667, 0.4205], ["Ga", 0.3333, 0.5, 0.4205], ["Ga", 0.5, 0.8333, 0.4205], ["Ga", 0.5, 0.3333, 0.4205], ["Ga", 0.6667, 0.6667, 0.4205], ["Ga", 0.8333, 1.0, 0.4205], ["Ga", 0.6667, 0.1667, 0.4205], ["Ga", 0.8333, 0.5, 0.4205], ["Ga", 0.0, 0.8333, 0.4205], ["Ga", 1.0, 0.3333, 0.4205], ["N", 0.0, 0.5, 0.4072], ["N", 0.1667, 0.8333, 0.4072], ["N", 0.0, 0.0, 0.4072], ["N", 0.1667, 0.3333, 0.4072], ["N", 0.3333, 0.6667, 0.4072], ["N", 0.3333, 0.1667, 0.4072], ["N", 0.5, 0.5, 0.4072], ["N", 0.6667, 0.8333, 0.4072], ["N", 0.5, 0.0, 0.4072], ["N", 0.6667, 0.3333, 0.4072], ["N", 0.8333, 0.6667, 0.4072], ["N", 0.8333, 0.1667, 0.4072], ["Ga", 0.0, 0.5, 0.3666], ["Ga", 0.1667, 0.8333, 0.3666], ["Ga", 0.0, 0.0, 0.3666], ["Ga", 0.1667, 0.3333, 0.3666], ["Ga", 0.3333, 0.6667, 0.3666], ["Ga", 0.3333, 0.1667, 0.3666], ["Ga", 0.5, 0.5, 0.3666], ["Ga", 0.6667, 0.8333, 0.3666], ["Ga", 0.5, 0.0, 0.3666], ["Ga", 0.6667, 0.3333, 0.3666], ["Ga", 0.8333, 0.6667, 0.3666], ["Ga", 0.8333, 0.1667, 0.3666], ["N", 0.1667, 0.6667, 0.3533], ["N", 0.3333, 1.0, 0.3533], ["N", 0.1667, 0.1667, 0.3533], ["N", 0.3333, 0.5, 0.3533], ["N", 0.5, 0.8333, 0.3533], ["N", 0.5, 0.3333, 0.3533], ["N", 0.6667, 0.6667, 0.3533], ["N", 0.8333, 1.0, 0.3533], ["N", 0.6667, 0.1667, 0.3533], ["N", 0.8333, 0.5, 0.3533], ["N", 0.0, 0.8333, 0.3533], ["N", 1.0, 0.3333, 0.3533], ["H", 0.3333, 1.0, 0.3322], ["H", 0.1667, 0.1667, 0.3322], ["H", 0.3333, 0.5, 0.3322], ["H", 0.5, 0.8333, 0.3322], ["H", 0.6667, 0.6667, 0.3322], ["H", 0.6667, 0.1667, 0.3322], ["H", 0.8333, 0.5, 0.3322], ["H", 0.0, 0.8333, 0.3322], ["H", 1.0, 0.3333, 0.3322], ["Ga", 0.9984, 0.4991, 0.0017], ["Ga", 0.1623, 0.8365, 0.0002], ["Ga", 0.9945, 0.0008, 0.0014], ["Ga", 0.1627, 0.3358, 0.0009], ["Ga", 0.3314, 0.6684, 0.003], ["Ga", 0.3281, 0.169, 0.0005], ["Ga", 0.4977, 0.4953, 0.9984], ["Ga", 0.662, 0.8338, 0.0002], ["Ga", 0.4972, 0.0022, 0.0008], ["Ga", 0.6676, 0.3352, 0.0005], ["Ga", 0.8328, 0.6648, 0.9967], ["Ga", 0.8295, 0.166, 0.999], ["N", 0.1642, 0.6703, 0.0142], ["N", 0.3298, 0.0017, 0.013], ["N", 0.1611, 0.1685, 0.0142], ["N", 0.3353, 0.501, 0.0135], ["N", 0.4985, 0.8361, 0.0141], ["N", 0.4987, 0.332, 0.0133], ["N", 0.6648, 0.6649, 0.0107], ["N", 0.8272, 0.9994, 0.0137], ["N", 0.6646, 0.1675, 0.0134], ["N", 0.8324, 0.5018, 0.0134], ["N", 0.9931, 0.8318, 0.0133], ["N", 0.9947, 0.331, 0.0137], ["Ga", 0.1662, 0.6675, 0.0543], ["Ga", 0.3327, 0.0, 0.0537], ["Ga", 0.1659, 0.1668, 0.0542], ["Ga", 0.3343, 0.4997, 0.054], ["Ga", 0.5005, 0.8342, 0.0543], ["Ga", 0.5001, 0.3333, 0.0537], ["Ga", 0.6669, 0.666, 0.0527], ["Ga", 0.8326, 0.0003, 0.0539], ["Ga", 0.667, 0.1671, 0.0538], ["Ga", 0.8331, 0.5008, 0.0537], ["Ga", 0.9984, 0.8323, 0.0536], ["Ga", 0.9991, 0.3325, 0.054], ["N", 0.0, 0.5, 0.0672], ["N", 0.1667, 0.8333, 0.0672], ["N", 0.0, 0.0, 0.0672], ["N", 0.1667, 0.3333, 0.0672], ["N", 0.3333, 0.6667, 0.0672], ["N", 0.3333, 0.1667, 0.0672], ["N", 0.5, 0.5, 0.0672], ["N", 0.6667, 0.8333, 0.0672], ["N", 0.5, 0.0, 0.0672], ["N", 0.6667, 0.3333, 0.0672], ["N", 0.8333, 0.6667, 0.0672], ["N", 0.8333, 0.1667, 0.0672], ["Ga", 0.0, 0.5, 0.1078], ["Ga", 0.1667, 0.8333, 0.1078], ["Ga", 0.0, 0.0, 0.1078], ["Ga", 0.1667, 0.3333, 0.1078], ["Ga", 0.3333, 0.6667, 0.1078], ["Ga", 0.3333, 0.1667, 0.1078], ["Ga", 0.5, 0.5, 0.1078], ["Ga", 0.6667, 0.8333, 0.1078], ["Ga", 0.5, 0.0, 0.1078], ["Ga", 0.6667, 0.3333, 0.1078], ["Ga", 0.8333, 0.6667, 0.1078], ["Ga", 0.8333, 0.1667, 0.1078], ["N", 0.1667, 0.6667, 0.1211], ["N", 0.3333, 1.0, 0.1211], ["N", 0.1667, 0.1667, 0.1211], ["N", 0.3333, 0.5, 0.1211], ["N", 0.5, 0.8333, 0.1211], ["N", 0.5, 0.3333, 0.1211], ["N", 0.6667, 0.6667, 0.1211], ["N", 0.8333, 1.0, 0.1211], ["N", 0.6667, 0.1667, 0.1211], ["N", 0.8333, 0.5, 0.1211], ["N", 0.0, 0.8333, 0.1211], ["N", 1.0, 0.3333, 0.1211], ["Ga", 0.1667, 0.6667, 0.1617], ["Ga", 0.3333, 1.0, 0.1617], ["Ga", 0.1667, 0.1667, 0.1617], ["Ga", 0.3333, 0.5, 0.1617], ["Ga", 0.5, 0.8333, 0.1617], ["Ga", 0.5, 0.3333, 0.1617], ["Ga", 0.6667, 0.6667, 0.1617], ["Ga", 0.8333, 1.0, 0.1617], ["Ga", 0.6667, 0.1667, 0.1617], ["Ga", 0.8333, 0.5, 0.1617], ["Ga", 0.0, 0.8333, 0.1617], ["Ga", 1.0, 0.3333, 0.1617], ["N", 0.0, 0.5, 0.1749], ["N", 0.1667, 0.8333, 0.1749], ["N", 0.0, 0.0, 0.1749], ["N", 0.1667, 0.3333, 0.1749], ["N", 0.3333, 0.6667, 0.1749], ["N", 0.3333, 0.1667, 0.1749], ["N", 0.5, 0.5, 0.1749], ["N", 0.6667, 0.8333, 0.1749], ["N", 0.5, 0.0, 0.1749], ["N", 0.6667, 0.3333, 0.1749], ["N", 0.8333, 0.6667, 0.1749], ["N", 0.8333, 0.1667, 0.1749], ["Ga", 0.0, 0.5, 0.2155], ["Ga", 0.1667, 0.8333, 0.2155], ["Ga", 0.0, 0.0, 0.2155], ["Ga", 0.1667, 0.3333, 0.2155], ["Ga", 0.3333, 0.6667, 0.2155], ["Ga", 0.3333, 0.1667, 0.2155], ["Ga", 0.5, 0.5, 0.2155], ["Ga", 0.6667, 0.8333, 0.2155], ["Ga", 0.5, 0.0, 0.2155], ["Ga", 0.6667, 0.3333, 0.2155], ["Ga", 0.8333, 0.6667, 0.2155], ["Ga", 0.8333, 0.1667, 0.2155], ["N", 0.1667, 0.6667, 0.2288], ["N", 0.3333, 1.0, 0.2288], ["N", 0.1667, 0.1667, 0.2288], ["N", 0.3333, 0.5, 0.2288], ["N", 0.5, 0.8333, 0.2288], ["N", 0.5, 0.3333, 0.2288], ["N", 0.6667, 0.6667, 0.2288], ["N", 0.8333, 1.0, 0.2288], ["N", 0.6667, 0.1667, 0.2288], ["N", 0.8333, 0.5, 0.2288], ["N", 0.0, 0.8333, 0.2288], ["N", 1.0, 0.3333, 0.2288], ["H", 0.3333, 1.0, 0.25], ["H", 0.1667, 0.1667, 0.25], ["H", 0.3333, 0.5, 0.25], ["H", 0.5, 0.8333, 0.25], ["H", 0.6667, 0.6667, 0.25], ["H", 0.6667, 0.1667, 0.25], ["H", 0.8333, 0.5, 0.25], ["H", 0.0, 0.8333, 0.25], ["H", 1.0, 0.3333, 0.25], ["O", 0.9977, 0.4869, 0.6206], ["O", 0.127, 0.6546, 0.9205], ["Zr", 0.6017, 0.9364, 0.8823], ["Ga", 0.3117, 0.984, 0.6375], ["O", 0.0383, 0.2811, 0.8191], ["O", 0.4451, 0.07, 0.7187], ["O", 0.1114, 0.4988, 0.7126], ["O", 0.8425, 0.8423, 0.6589], ["Ga", 0.2516, 0.811, 0.8969], ["O", 0.0423, 0.1266, 0.7805], ["O", 0.7816, 0.3734, 0.8001], ["O", 0.5446, 0.3664, 0.716], ["Ga", 0.7767, 0.4608, 0.831], ["O", 0.2898, 0.1735, 0.9636], ["Zr", 0.171, 0.1805, 0.6523], ["O", 0.1946, 0.3628, 0.6721], ["O", 0.2213, 0.61, 0.6628], ["O", 0.0174, 0.9378, 0.8266], ["Zr", 0.0116, 0.3019, 0.6931], ["O", 0.7022, 0.8463, 0.9077], ["O", 0.5585, 0.2361, 0.918], ["O", 0.1866, 0.7796, 0.716], ["O", 0.1509, 0.8508, 0.6189], ["O", 0.0231, 0.4265, 0.7645], ["O", 0.6832, 0.0568, 0.9173], ["Ga", 0.6564, 0.6773, 0.8893], ["O", 0.8983, 0.3681, 0.6696], ["Ga", 0.479, 0.8357, 0.9464], ["O", 0.5232, 0.7133, 0.8704], ["O", 0.3489, 0.6598, 0.6171], ["O", 0.1743, 0.3754, 0.9634], ["Ga", 0.0885, 0.1305, 0.8214], ["O", 0.679, 0.3322, 0.9619], ["O", 0.3703, 0.4927, 0.7129], ["O", 0.9967, 0.699, 0.6661], ["O", 0.661, 0.9367, 0.6692], ["O", 0.3451, 0.1592, 0.6223], ["O", 0.052, 0.1266, 0.8608], ["Ga", 0.8233, 0.9947, 0.6451], ["Ga", 0.0422, 0.6308, 0.8558], ["O", 0.4563, 0.9572, 0.6189], ["Ga", 0.079, 0.8322, 0.6945], ["O", 0.4555, 0.9902, 0.875], ["O", 0.9764, 0.1315, 0.6673], ["Ga", 0.4227, 0.3242, 0.8412], ["O", 0.8061, 0.7485, 0.8663], ["Zr", 0.4647, 0.8146, 0.6473], ["O", 0.8343, 0.6898, 0.6188], ["Zr", 0.3219, 0.5707, 0.881], ["O", 0.651, 0.8293, 0.6216], ["Ga", 0.0835, 0.3193, 0.7809], ["Zr", 0.9459, 0.2719, 0.8561], ["O", 0.5251, 0.4824, 0.6187], ["Ga", 0.425, 0.1223, 0.8925], ["O", 0.2279, 0.2226, 0.9172], ["Ga", 0.9916, 0.8369, 0.6391], ["O", 0.2645, 0.3726, 0.7699], ["O", 0.8082, 0.1507, 0.9608], ["Zr", 0.9743, 0.025, 0.7413], ["Ga", 0.2841, 0.5019, 0.6408], ["O", 0.3793, 0.2726, 0.6715], ["O", 0.6141, 0.52, 0.9072], ["Ga", 0.2925, 0.5917, 0.6979], ["O", 0.1999, 0.9717, 0.7835], ["Ga", 0.3847, 0.5333, 0.7513], ["Zr", 0.9869, 0.9036, 0.8698], ["Ga", 0.2085, 0.2578, 0.8808], ["O", 0.9496, 0.648, 0.8249], ["Ga", 0.6474, 0.164, 0.9434], ["O", 0.9042, 0.4389, 0.8569], ["O", 0.8002, 0.1398, 0.6244], ["Ga", 0.1861, 0.5427, 0.9446], ["Ga", 0.5255, 0.328, 0.6399], ["O", 0.2204, 0.6657, 0.8654], ["Ga", 0.0102, 0.6644, 0.9475], ["O", 0.3064, 0.5108, 0.9208], ["O", 0.0107, 0.0171, 0.6214], ["O", 0.1058, 0.3669, 0.8818], ["O", 0.8878, 0.8305, 0.7694], ["O", 0.4998, 0.0022, 0.9618], ["Ga", 0.6384, 0.8353, 0.7014], ["O", 0.0246, 0.5171, 0.9638], ["O", 0.6085, 0.4285, 0.8414], ["Zr", 0.8161, 0.9861, 0.9368], ["O", 0.9527, 0.8427, 0.7169], ["O", 0.488, 0.4535, 0.9597], ["Ga", 0.593, 0.4104, 0.7529], ["O", 0.6521, 0.6708, 0.6987], ["O", 0.1324, 0.8466, 0.9619], ["O", 0.5809, 0.2066, 0.6627], ["O", 0.0882, 0.7936, 0.8758], ["O", 0.5687, 0.5712, 0.756], ["O", 0.174, 0.1123, 0.7343], ["Zr", 0.2773, 0.1724, 0.7715], ["Ga", 0.6126, 0.4185, 0.9363], ["Zr", 0.7668, 0.7063, 0.7369], ["O", 0.984, 0.9702, 0.9107], ["O", 0.2064, 0.3345, 0.6204], ["O", 0.7718, 0.0915, 0.8626], ["O", 0.3436, 0.4205, 0.861], ["Ga", 0.4997, 0.4726, 0.6921], ["O", 0.2699, 0.978, 0.9125], ["Ga", 0.7527, 0.2611, 0.644], ["O", 0.1501, 0.9808, 0.666], ["Zr", 0.1493, 0.022, 0.9384], ["O", 0.334, 0.6878, 0.9649], ["O", 0.7843, 0.5257, 0.7501], ["Zr", 0.6704, 0.6589, 0.6463], ["Ga", 0.1477, 0.619, 0.7447], ["O", 0.2806, 0.226, 0.815], ["O", 0.412, 0.7971, 0.9105], ["O", 0.6752, 0.3318, 0.6186], ["O", 0.743, 0.8851, 0.7328], ["Ga", 0.0312, 0.5608, 0.6548], ["O", 0.9482, 0.1773, 0.7251], ["O", 0.4792, 0.2663, 0.773], ["Ga", 0.4897, 0.2088, 0.6946], ["O", 0.3402, 0.1882, 0.8693], ["O", 0.8394, 0.6378, 0.9583], ["Ga", 0.3678, 0.8987, 0.7052], ["O", 0.647, 0.8474, 0.9613], ["Zr", 0.0242, 0.8148, 0.7941], ["Ga", 0.3101, 0.3615, 0.9435], ["O", 0.048, 0.6684, 0.7693], ["O", 0.9751, 0.0017, 0.9631], ["O", 0.3577, 0.9057, 0.6662], ["O", 0.3272, 0.6611, 0.7501], ["O", 0.6312, 0.4815, 0.6649], ["O", 0.4627, 0.6152, 0.6591], ["Ga", 0.897, 0.4844, 0.7743], ["O", 0.4443, 0.7812, 0.6988]]}, "structure_after_r2scan": {"lattice_angstrom": [[9.567, 5.524, 0.0], [-9.567, 5.524, 0.0], [0.0, 0.0, 48.197]], "sites_fractional": [["Ga", 0.002, 0.5004, 0.5835], ["Ga", 0.1663, 0.8329, 0.5808], ["Ga", 0.0039, 0.0016, 0.5827], ["Ga", 0.1721, 0.3323, 0.5821], ["Ga", 0.3378, 0.6669, 0.5794], ["Ga", 0.3373, 0.165, 0.5824], ["Ga", 0.5031, 0.4965, 0.582], ["Ga", 0.6659, 0.831, 0.5826], ["Ga", 0.4996, 0.9959, 0.5814], ["Ga", 0.6722, 0.3342, 0.5804], ["Ga", 0.8344, 0.6664, 0.5813], ["Ga", 0.8331, 0.1636, 0.5848], ["N", 0.168, 0.6661, 0.569], ["N", 0.3347, 0.9993, 0.5684], ["N", 0.1712, 0.1658, 0.5691], ["N", 0.3364, 0.4974, 0.5682], ["N", 0.5042, 0.8341, 0.5676], ["N", 0.5019, 0.3295, 0.5685], ["N", 0.6669, 0.666, 0.5687], ["N", 0.8352, 0.9997, 0.5702], ["N", 0.669, 0.1635, 0.5693], ["N", 0.8379, 0.5019, 0.5683], ["N", 0.0006, 0.8348, 0.5683], ["N", 0.0015, 0.3302, 0.5706], ["Ga", 0.1661, 0.6663, 0.5283], ["Ga", 0.3337, 0.0004, 0.5282], ["Ga", 0.1674, 0.1665, 0.5285], ["Ga", 0.3338, 0.4991, 0.5281], ["Ga", 0.5012, 0.8339, 0.5278], ["Ga", 0.4999, 0.3327, 0.5282], ["Ga", 0.6665, 0.6668, 0.5284], ["Ga", 0.8335, 0.0003, 0.5291], ["Ga", 0.6673, 0.1658, 0.5286], ["Ga", 0.8345, 0.5008, 0.5282], ["Ga", 0.9998, 0.8338, 0.5282], ["Ga", 0.9998, 0.3326, 0.5293], ["N", 0.0, 0.5, 0.515], ["N", 0.1667, 0.8333, 0.515], ["N", 0.0, 0.0, 0.515], ["N", 0.1667, 0.3333, 0.515], ["N", 0.3333, 0.6667, 0.515], ["N", 0.3333, 0.1667, 0.515], ["N", 0.5, 0.5, 0.515], ["N", 0.6667, 0.8333, 0.515], ["N", 0.5, 0.0, 0.515], ["N", 0.6667, 0.3333, 0.515], ["N", 0.8333, 0.6667, 0.515], ["N", 0.8333, 0.1667, 0.515], ["Ga", 0.0, 0.5, 0.4744], ["Ga", 0.1667, 0.8333, 0.4744], ["Ga", 0.0, 0.0, 0.4744], ["Ga", 0.1667, 0.3333, 0.4744], ["Ga", 0.3333, 0.6667, 0.4744], ["Ga", 0.3333, 0.1667, 0.4744], ["Ga", 0.5, 0.5, 0.4744], ["Ga", 0.6667, 0.8333, 0.4744], ["Ga", 0.5, 0.0, 0.4744], ["Ga", 0.6667, 0.3333, 0.4744], ["Ga", 0.8333, 0.6667, 0.4744], ["Ga", 0.8333, 0.1667, 0.4744], ["N", 0.1667, 0.6667, 0.4611], ["N", 0.3333, 1.0, 0.4611], ["N", 0.1667, 0.1667, 0.4611], ["N", 0.3333, 0.5, 0.4611], ["N", 0.5, 0.8333, 0.4611], ["N", 0.5, 0.3333, 0.4611], ["N", 0.6667, 0.6667, 0.4611], ["N", 0.8333, 1.0, 0.4611], ["N", 0.6667, 0.1667, 0.4611], ["N", 0.8333, 0.5, 0.4611], ["N", 0.0, 0.8333, 0.4611], ["N", 1.0, 0.3333, 0.4611], ["Ga", 0.1667, 0.6667, 0.4205], ["Ga", 0.3333, 1.0, 0.4205], ["Ga", 0.1667, 0.1667, 0.4205], ["Ga", 0.3333, 0.5, 0.4205], ["Ga", 0.5, 0.8333, 0.4205], ["Ga", 0.5, 0.3333, 0.4205], ["Ga", 0.6667, 0.6667, 0.4205], ["Ga", 0.8333, 1.0, 0.4205], ["Ga", 0.6667, 0.1667, 0.4205], ["Ga", 0.8333, 0.5, 0.4205], ["Ga", 0.0, 0.8333, 0.4205], ["Ga", 1.0, 0.3333, 0.4205], ["N", 0.0, 0.5, 0.4072], ["N", 0.1667, 0.8333, 0.4072], ["N", 0.0, 0.0, 0.4072], ["N", 0.1667, 0.3333, 0.4072], ["N", 0.3333, 0.6667, 0.4072], ["N", 0.3333, 0.1667, 0.4072], ["N", 0.5, 0.5, 0.4072], ["N", 0.6667, 0.8333, 0.4072], ["N", 0.5, 0.0, 0.4072], ["N", 0.6667, 0.3333, 0.4072], ["N", 0.8333, 0.6667, 0.4072], ["N", 0.8333, 0.1667, 0.4072], ["Ga", 0.0, 0.5, 0.3666], ["Ga", 0.1667, 0.8333, 0.3666], ["Ga", 0.0, 0.0, 0.3666], ["Ga", 0.1667, 0.3333, 0.3666], ["Ga", 0.3333, 0.6667, 0.3666], ["Ga", 0.3333, 0.1667, 0.3666], ["Ga", 0.5, 0.5, 0.3666], ["Ga", 0.6667, 0.8333, 0.3666], ["Ga", 0.5, 0.0, 0.3666], ["Ga", 0.6667, 0.3333, 0.3666], ["Ga", 0.8333, 0.6667, 0.3666], ["Ga", 0.8333, 0.1667, 0.3666], ["N", 0.1667, 0.6667, 0.3533], ["N", 0.3333, 1.0, 0.3533], ["N", 0.1667, 0.1667, 0.3533], ["N", 0.3333, 0.5, 0.3533], ["N", 0.5, 0.8333, 0.3533], ["N", 0.5, 0.3333, 0.3533], ["N", 0.6667, 0.6667, 0.3533], ["N", 0.8333, 1.0, 0.3533], ["N", 0.6667, 0.1667, 0.3533], ["N", 0.8333, 0.5, 0.3533], ["N", 0.0, 0.8333, 0.3533], ["N", 1.0, 0.3333, 0.3533], ["H", 0.3333, 1.0, 0.3322], ["H", 0.1667, 0.1667, 0.3322], ["H", 0.3333, 0.5, 0.3322], ["H", 0.5, 0.8333, 0.3322], ["H", 0.6667, 0.6667, 0.3322], ["H", 0.6667, 0.1667, 0.3322], ["H", 0.8333, 0.5, 0.3322], ["H", 0.0, 0.8333, 0.3322], ["H", 1.0, 0.3333, 0.3322], ["Ga", 0.9991, 0.4995, 0.0021], ["Ga", 0.1634, 0.8376, 1.0], ["Ga", 0.9955, 0.0018, 0.001], ["Ga", 0.1637, 0.3366, 0.0008], ["Ga", 0.3325, 0.6699, 0.0026], ["Ga", 0.3285, 0.1692, 0.0003], ["Ga", 0.4986, 0.4959, 0.9982], ["Ga", 0.6628, 0.8347, 0.9999], ["Ga", 0.4986, 0.0031, 0.0005], ["Ga", 0.6685, 0.3358, 0.0004], ["Ga", 0.8339, 0.666, 0.9971], ["Ga", 0.8306, 0.1667, 0.999], ["N", 0.1655, 0.6716, 0.0141], ["N", 0.331, 0.0025, 0.0128], ["N", 0.1621, 0.1693, 0.014], ["N", 0.3363, 0.5023, 0.0133], ["N", 0.4995, 0.8371, 0.014], ["N", 0.4994, 0.3326, 0.0131], ["N", 0.6654, 0.6658, 0.0107], ["N", 0.8283, 0.9999, 0.0135], ["N", 0.6657, 0.1682, 0.0133], ["N", 0.8329, 0.5022, 0.0136], ["N", 0.995, 0.8336, 0.0132], ["N", 0.996, 0.3316, 0.0138], ["Ga", 0.1664, 0.6679, 0.0543], ["Ga", 0.3329, 0.0002, 0.0536], ["Ga", 0.1659, 0.167, 0.0541], ["Ga", 0.3344, 0.4999, 0.0538], ["Ga", 0.5006, 0.8344, 0.0542], ["Ga", 0.5, 0.3333, 0.0536], ["Ga", 0.6669, 0.6663, 0.0526], ["Ga", 0.8327, 0.0003, 0.0538], ["Ga", 0.667, 0.1671, 0.0537], ["Ga", 0.8331, 0.5008, 0.0538], ["Ga", 0.9987, 0.8327, 0.0535], ["Ga", 0.9991, 0.3324, 0.054], ["N", 0.0, 0.5, 0.0672], ["N", 0.1667, 0.8333, 0.0672], ["N", 0.0, 0.0, 0.0672], ["N", 0.1667, 0.3333, 0.0672], ["N", 0.3333, 0.6667, 0.0672], ["N", 0.3333, 0.1667, 0.0672], ["N", 0.5, 0.5, 0.0672], ["N", 0.6667, 0.8333, 0.0672], ["N", 0.5, 0.0, 0.0672], ["N", 0.6667, 0.3333, 0.0672], ["N", 0.8333, 0.6667, 0.0672], ["N", 0.8333, 0.1667, 0.0672], ["Ga", 0.0, 0.5, 0.1078], ["Ga", 0.1667, 0.8333, 0.1078], ["Ga", 0.0, 0.0, 0.1078], ["Ga", 0.1667, 0.3333, 0.1078], ["Ga", 0.3333, 0.6667, 0.1078], ["Ga", 0.3333, 0.1667, 0.1078], ["Ga", 0.5, 0.5, 0.1078], ["Ga", 0.6667, 0.8333, 0.1078], ["Ga", 0.5, 0.0, 0.1078], ["Ga", 0.6667, 0.3333, 0.1078], ["Ga", 0.8333, 0.6667, 0.1078], ["Ga", 0.8333, 0.1667, 0.1078], ["N", 0.1667, 0.6667, 0.1211], ["N", 0.3333, 1.0, 0.1211], ["N", 0.1667, 0.1667, 0.1211], ["N", 0.3333, 0.5, 0.1211], ["N", 0.5, 0.8333, 0.1211], ["N", 0.5, 0.3333, 0.1211], ["N", 0.6667, 0.6667, 0.1211], ["N", 0.8333, 1.0, 0.1211], ["N", 0.6667, 0.1667, 0.1211], ["N", 0.8333, 0.5, 0.1211], ["N", 0.0, 0.8333, 0.1211], ["N", 1.0, 0.3333, 0.1211], ["Ga", 0.1667, 0.6667, 0.1617], ["Ga", 0.3333, 1.0, 0.1617], ["Ga", 0.1667, 0.1667, 0.1617], ["Ga", 0.3333, 0.5, 0.1617], ["Ga", 0.5, 0.8333, 0.1617], ["Ga", 0.5, 0.3333, 0.1617], ["Ga", 0.6667, 0.6667, 0.1617], ["Ga", 0.8333, 1.0, 0.1617], ["Ga", 0.6667, 0.1667, 0.1617], ["Ga", 0.8333, 0.5, 0.1617], ["Ga", 0.0, 0.8333, 0.1617], ["Ga", 1.0, 0.3333, 0.1617], ["N", 0.0, 0.5, 0.1749], ["N", 0.1667, 0.8333, 0.1749], ["N", 0.0, 0.0, 0.1749], ["N", 0.1667, 0.3333, 0.1749], ["N", 0.3333, 0.6667, 0.1749], ["N", 0.3333, 0.1667, 0.1749], ["N", 0.5, 0.5, 0.1749], ["N", 0.6667, 0.8333, 0.1749], ["N", 0.5, 0.0, 0.1749], ["N", 0.6667, 0.3333, 0.1749], ["N", 0.8333, 0.6667, 0.1749], ["N", 0.8333, 0.1667, 0.1749], ["Ga", 0.0, 0.5, 0.2155], ["Ga", 0.1667, 0.8333, 0.2155], ["Ga", 0.0, 0.0, 0.2155], ["Ga", 0.1667, 0.3333, 0.2155], ["Ga", 0.3333, 0.6667, 0.2155], ["Ga", 0.3333, 0.1667, 0.2155], ["Ga", 0.5, 0.5, 0.2155], ["Ga", 0.6667, 0.8333, 0.2155], ["Ga", 0.5, 0.0, 0.2155], ["Ga", 0.6667, 0.3333, 0.2155], ["Ga", 0.8333, 0.6667, 0.2155], ["Ga", 0.8333, 0.1667, 0.2155], ["N", 0.1667, 0.6667, 0.2288], ["N", 0.3333, 1.0, 0.2288], ["N", 0.1667, 0.1667, 0.2288], ["N", 0.3333, 0.5, 0.2288], ["N", 0.5, 0.8333, 0.2288], ["N", 0.5, 0.3333, 0.2288], ["N", 0.6667, 0.6667, 0.2288], ["N", 0.8333, 1.0, 0.2288], ["N", 0.6667, 0.1667, 0.2288], ["N", 0.8333, 0.5, 0.2288], ["N", 0.0, 0.8333, 0.2288], ["N", 1.0, 0.3333, 0.2288], ["H", 0.3333, 1.0, 0.25], ["H", 0.1667, 0.1667, 0.25], ["H", 0.3333, 0.5, 0.25], ["H", 0.5, 0.8333, 0.25], ["H", 0.6667, 0.6667, 0.25], ["H", 0.6667, 0.1667, 0.25], ["H", 0.8333, 0.5, 0.25], ["H", 0.0, 0.8333, 0.25], ["H", 1.0, 0.3333, 0.25], ["O", 0.9894, 0.4836, 0.6208], ["O", 0.1238, 0.6491, 0.921], ["Zr", 0.6079, 0.9396, 0.8813], ["Ga", 0.3171, 0.9842, 0.6381], ["O", 0.0472, 0.2818, 0.8182], ["O", 0.4692, 0.0719, 0.7186], ["O", 0.1385, 0.5057, 0.7126], ["O", 0.8535, 0.8461, 0.6592], ["Ga", 0.2433, 0.803, 0.8981], ["O", 0.0571, 0.1278, 0.7801], ["O", 0.7929, 0.3775, 0.7982], ["O", 0.5681, 0.3688, 0.7162], ["Ga", 0.7849, 0.4608, 0.8295], ["O", 0.2902, 0.1721, 0.9634], ["Zr", 0.1861, 0.1857, 0.6524], ["O", 0.2138, 0.3675, 0.6724], ["O", 0.2287, 0.6078, 0.6615], ["O", 0.0272, 0.9379, 0.8265], ["Zr", 0.0298, 0.3092, 0.6936], ["O", 0.701, 0.844, 0.9083], ["O", 0.5592, 0.2359, 0.9182], ["O", 0.2015, 0.7839, 0.7165], ["O", 0.1574, 0.8525, 0.6189], ["O", 0.0407, 0.4302, 0.764], ["O", 0.6877, 0.0584, 0.9171], ["Ga", 0.6575, 0.6781, 0.8893], ["O", 0.9138, 0.3731, 0.6702], ["Ga", 0.4817, 0.8376, 0.9457], ["O", 0.5241, 0.7137, 0.8705], ["O", 0.3637, 0.6643, 0.6166], ["O", 0.1765, 0.3763, 0.9633], ["Ga", 0.0983, 0.1305, 0.8209], ["O", 0.6814, 0.3331, 0.962], ["O", 0.3904, 0.4965, 0.7135], ["O", 0.0095, 0.702, 0.6662], ["O", 0.6736, 0.9379, 0.6691], ["O", 0.3511, 0.1605, 0.6225], ["O", 0.062, 0.1293, 0.8602], ["Ga", 0.8395, 0.0019, 0.6453], ["Ga", 0.0431, 0.6287, 0.8561], ["O", 0.4622, 0.9592, 0.6189], ["Ga", 0.0948, 0.8348, 0.6944], ["O", 0.481, 0.0104, 0.8732], ["O", 0.9923, 0.1379, 0.6674], ["Ga", 0.4322, 0.328, 0.8411], ["O", 0.8048, 0.7542, 0.8656], ["Zr", 0.4788, 0.822, 0.647], ["O", 0.8402, 0.6917, 0.619], ["Zr", 0.3237, 0.5711, 0.8806], ["O", 0.6589, 0.8318, 0.6215], ["Ga", 0.0992, 0.3206, 0.7801], ["Zr", 0.9539, 0.2712, 0.855], ["O", 0.5272, 0.4841, 0.6194], ["Ga", 0.4307, 0.122, 0.8919], ["O", 0.2315, 0.2242, 0.9168], ["Ga", 0.9998, 0.8377, 0.6394], ["O", 0.2801, 0.3737, 0.7692], ["O", 0.8114, 0.152, 0.9609], ["Zr", 0.9907, 0.0271, 0.7409], ["Ga", 0.2991, 0.5058, 0.6397], ["O", 0.395, 0.2737, 0.6721], ["O", 0.6215, 0.5212, 0.907], ["Ga", 0.3139, 0.5884, 0.695], ["O", 0.2166, 0.9754, 0.7846], ["Ga", 0.4027, 0.5382, 0.7518], ["Zr", 0.988, 0.904, 0.8694], ["Ga", 0.2181, 0.2603, 0.8802], ["O", 0.9569, 0.6488, 0.8244], ["Ga", 0.6518, 0.1656, 0.9431], ["O", 0.9083, 0.4359, 0.8557], ["O", 0.8118, 0.1451, 0.6244], ["Ga", 0.1876, 0.5424, 0.9447], ["Ga", 0.5361, 0.3307, 0.6403], ["O", 0.2227, 0.6694, 0.8659], ["Ga", 0.0104, 0.6633, 0.9482], ["O", 0.3101, 0.5137, 0.9206], ["O", 0.0165, 0.0194, 0.6216], ["O", 0.1135, 0.3699, 0.8808], ["O", 0.9057, 0.8345, 0.7688], ["O", 0.504, 0.004, 0.9616], ["Ga", 0.6517, 0.8384, 0.7016], ["O", 0.0265, 0.5177, 0.9644], ["O", 0.6176, 0.4317, 0.8395], ["Zr", 0.8182, 0.9872, 0.9363], ["O", 0.9681, 0.8465, 0.7164], ["O", 0.4892, 0.4529, 0.9594], ["Ga", 0.6129, 0.4134, 0.7534], ["O", 0.6669, 0.6745, 0.6985], ["O", 0.1354, 0.8474, 0.9615], ["O", 0.6006, 0.214, 0.6628], ["O", 0.0788, 0.785, 0.877], ["O", 0.5864, 0.5732, 0.7559], ["O", 0.1916, 0.112, 0.7346], ["Zr", 0.2933, 0.1746, 0.7718], ["Ga", 0.6118, 0.4154, 0.9361], ["Zr", 0.7829, 0.7093, 0.7366], ["O", 0.9865, 0.9732, 0.9102], ["O", 0.2127, 0.3362, 0.6202], ["O", 0.7853, 0.0887, 0.8624], ["O", 0.3535, 0.425, 0.8609], ["Ga", 0.5188, 0.4728, 0.6933], ["O", 0.2709, 0.9774, 0.9108], ["Ga", 0.7711, 0.2736, 0.6433], ["O", 0.163, 0.9837, 0.6656], ["Zr", 0.1515, 0.0231, 0.9378], ["O", 0.3363, 0.6898, 0.9645], ["O", 0.8039, 0.5324, 0.7495], ["Zr", 0.6796, 0.6644, 0.6467], ["Ga", 0.171, 0.6237, 0.7449], ["O", 0.2909, 0.2286, 0.815], ["O", 0.4128, 0.8042, 0.9098], ["O", 0.6819, 0.3348, 0.6183], ["O", 0.7603, 0.8896, 0.7325], ["Ga", 0.0411, 0.5616, 0.6548], ["O", 0.9706, 0.1843, 0.7253], ["O", 0.4948, 0.2685, 0.7728], ["Ga", 0.5087, 0.2101, 0.6949], ["O", 0.3498, 0.1933, 0.8692], ["O", 0.8421, 0.6409, 0.959], ["Ga", 0.3826, 0.8995, 0.7056], ["O", 0.6485, 0.849, 0.9612], ["Zr", 0.0401, 0.8172, 0.7939], ["Ga", 0.312, 0.3634, 0.9429], ["O", 0.0684, 0.6734, 0.7694], ["O", 0.9788, 0.0032, 0.9628], ["O", 0.3703, 0.9092, 0.6666], ["O", 0.3474, 0.6666, 0.7536], ["O", 0.6439, 0.4871, 0.6646], ["O", 0.4705, 0.6211, 0.6599], ["Ga", 0.9165, 0.49, 0.7735], ["O", 0.4572, 0.7817, 0.6991]]}, "definitions": "The barrier for holes is the channel's valence edge less the insulator's, and that for electrons is the insulator's conduction edge less the channel's. By our own rule, the glass's valence edge passes over one filled level for every 20 anions, which in oxides usually puts it 0.2 to 0.7 eV under the highest, and with nitrogen can put it further. Its conduction edge passes over up to as many empty levels that are spread over fewer than ten atoms.", "run_times": ["r²SCAN and HSE06 on the channel's crystal (4 atoms): 11 s on 16 vCPUs (Intel Xeon).", "melt, quench and vibrations of the glass with PET-MAD, 6 runs (114 atoms): 2,698 to 2,878 s each on 4 vCPUs (AMD EPYC).", "r²SCAN relaxation of the glass in the DFT code, 6 runs (114 atoms): 90 to 799 s each on 16 vCPUs (AMD EPYC, Intel Xeon).", "levels of the glass in the DFT code, once with HSE06 and twice with dielectric-dependent PBE0, 6 runs (114 atoms): 331 to 737 s each on 16 vCPUs (AMD EPYC, Intel Xeon).", "melt and quench of the insulator on the channel with PET-MAD, 10 runs (299 atoms): 1,353 to 1,959 s each on 16 vCPUs (AMD EPYC).", "r²SCAN relaxation of the stack in the DFT code, 10 runs (389 atoms): 362 to 1,018 s each on 16 vCPUs (Intel Xeon)."]}